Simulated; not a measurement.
{"formula": "CaPd4Ga8", "space_group": "I4/mmm", "property": "orbital make-up of the electronic states", "method": {"name": "r²SCAN, with Löwdin's projections of the states", "program": "our DFT code", "known_error": "In our tests on 61 crystals, our DFT code and VASP agreed within 0.05 eV on a centre and 1 point on a share nine times in ten, but another choice of orbitals often changes a share by 10 to 60% of itself, and typically moves a centre by 0.1 eV, or by 0.3 for an early metal's d and 0.7 for a metal's p."}, "notes": ["Our DFT code projects the states on free atoms' orbitals, made orthogonal by Löwdin's method, and our own script averages over energy, so counts and shares are approximate.", "A shell's centre is the mean energy of the middle 80% of its filled states, over all its element's atoms, and its marks are the means around their 10% and 90% points. Its count includes its share of the bonds, so a formally empty shell has one too.", "Energies are from the Fermi level, and states are counted down to −12 eV, or −17 for Ga 4s and Ga 4p. A shell may have gaps between its marks, so its centre is a mean and needn't be a level. Weight in a distant band can pull a mark far out, and the centre too.", "Densities of states are of both spins, and are converged to about 5%, except beside narrow peaks and in dips. Those at the Fermi level are averaged over about 0.1 eV, so beside a steep edge they take in its tail.", "The rest of the states lies in shells that aren't named, such as most elements' outer s, or in no orbital, as between the atoms. Most metals' empty p shells aren't projected on, so their neighbours' counts and shares take in part of that weight.", "The empty d shell of Ca is projected on for the shares, and not for the counts.", "The d shell of Ca is wide enough to take in part of the neighbours' states, so its weight at the Fermi level can be too high."], "structure": {"cell": {"a": 8.773, "c": 5.515}, "sites": [["Ca", "2a", 0, 0, 0], ["Pd", "8f", 0.25, 0.25, 0.25], ["Ga", "8i", 0.3509, 0, 0], ["Ga", "8j", 0.2791, 0.5, 0]], "relaxed_in": "r²SCAN", "starting_structure": "a calculated one from the Alexandria database"}, "values": {"filled_shells": {"Pd 4d": {"electrons_per_atom": 9.3, "centre_eV": -3.86, "lower_mark_eV": -5.8, "upper_mark_eV": -2.1}, "Ga 4s": {"electrons_per_atom": 1.1, "centre_eV": -6.8, "lower_mark_eV": -10.3, "upper_mark_eV": -1.7}, "Ga 4p": {"electrons_per_atom": 2.2, "centre_eV": -4.02, "lower_mark_eV": -8.7, "upper_mark_eV": -0.8}}, "states_at_the_fermi_level_per_eV_per_atom": 0.31, "mean_states_per_eV_per_atom_in_ranges_from_the_fermi_level": {"−1.5 to 0 eV": 0.35, "−0.3 to 0 eV": 0.31, "0 to 0.3 eV": 0.29, "0 to 1.5 eV": 0.29}, "shares_at_the_fermi_level_percent": {"Ga 4p": 47, "Pd 4d": 21, "Ga 4s": 15, "Ca 3d": 11, "the rest": 5}, "states_at_the_fermi_level_per_eV_per_atom_of_its_element": {"Ca 3d": 0.45, "Pd 4d": 0.21, "Ga 4s": 0.078, "Ga 4p": 0.24}}, "ground_state": {"method": "r²SCAN", "program": "our DFT code", "energy_above_hull_meV_per_atom": 51, "magnetic_order": "none"}, "notes_on_the_results": {"notes": ["Within 1.5 eV of the Fermi level the density of states, per eV and atom and averaged over about 0.1 eV, is highest (0.46) at −1.35 eV. Within 1.5 eV of the Fermi level it is lowest (0.25) at +1.25 eV."]}, "run_times": {"this_property": ["Our DFT code, r²SCAN single point with density of states, 2 runs (13 atoms, 8×8×8 k-mesh, 14×14×14 k-mesh for the density of states): 33 to 43 s each on 16 vCPUs.", "Of these, the runs added for the analysis of the shells (methods run: r²SCAN) used 8.8 vCPU-minutes.", "Of these, the runs added for the analysis of the Fermi level (methods run: r²SCAN) used 11 vCPU-minutes.", "A calculation may also rest on runs that weren't added for it."]}}